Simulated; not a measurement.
{"fragment": "SiHCl3", "formula": "SiHCl3", "covered_by": "Si*, 16 in the cell, or 13.7 a nm²", "face": "CoSi(100)", "about": "Part of a network of reactions for the thermal atomic layer deposition of CoSi on itself. The slab was cut from the crystal at rev-vdW-DF2's lattice (a = 4.419 Å), and is 7.5 Å thick, with its lowest 50% of atoms held and Co and Si outermost. In rev-vdW-DF2 it had the lowest surface energy, by only 1 to 3%, of 29 endings of 6 low-index faces that aren't polar, each in its smallest cell, at chemical potentials midway between those of the film's equilibria with its two neighbouring solids. In rev-vdW-DF2's tests of this slab with Cl, CO and an adatom, a finer k-mesh than the energies' moved an energy of adsorption by up to 0.008 eV (0.5%), a wider cell (where the site was the same) by 0.005 eV (0.3%), and more held layers by 0.01 eV (0.7%), where the percentages are of those energies' mean size. The clean slab has no moment in rev-vdW-DF2, but r²SCAN+rVV10 has a magnetic state that is 20 meV an atom lower, which isn't used.", "method": "Plane-wave PAW DFT in our DFT code. rev-vdW-DF2 made the structures and vibrations, from starts that learned potentials proposed, and r²SCAN+rVV10, optB88-vdW and RPBE are single points on those structures. optB88-vdW is close kin to rev-vdW-DF2, so their agreement shows little. RPBE has no dispersion, so it binds large fragments too weakly, to the slab and to each other. A star marks what is adsorbed. Energies are electronic, with no zero-point energy unless they say so. PET-MAD ran with D3 dispersion. The slab is Co48Si48, with its lowest 48 atoms held, in a cell of 1.17 nm² by 27.5 Å, with a dipole correction. Its k-mesh is 2×2 shifted for structures and 3×3 for energies, which are extrapolated from a Gaussian smearing of 0.2 eV. Each energy had a search for lower electronic states. rev-vdW-DF2's also tested for a magnet, and the other methods have spin only where it found one. In a bond or a structure the slab's atoms are marked (s) and the layer's (l), and z is from the slab's highest atom under the layer alone. Atoms count as bonded within 1.22 times the sum of their covalent radii plus 0.1 Å, and hollows of different stacking aren't told apart. Wavenumbers are with the slab held still, so by the reduced mass the stretch of a bond to one of its atoms is too low, by up to about half where that atom is much the lighter. The layer is held still too, so the stretch of a heavy atom's bond to one of its light atoms can be several times too low. The layer serves as the surface. Its atoms stay near their places in the lowest arrangement found in which all touch the slab, and none of the slab's moves by over about 1.8 Å. Each energy is taken against that layer alone. Whatever the equation names is added to the whole layer. Whether such a layer would form, or last at a process's temperature, isn't tested here.", "the_layer_alone_in_rev-vdW-DF2": {"copies_by_their_bonds": {"Si to 1 Co and 1 Si": 6, "Si to 2 Co and 1 Si": 3, "Si to 1 Co": 2, "Si to 2 Co and 2 Si": 2, "Si to 1 Si": 2, "Si to 2 Co and 3 Si": 1}, "contacts_of_bonding_length_between_copies": {"Si–Si": 22}}, "known_errors": ["Against 9 binding energies of H, O and small molecules on Ru, Rh and Ir, derived from measurements, the mean absolute error was 0.33 eV (29% of the mean size) in rev-vdW-DF2, 0.49 (43%) in r²SCAN+rVV10, 0.33 (29%) in optB88-vdW and 0.29 (25%) in RPBE. In rev-vdW-DF2, all of them were too strong. RPBE's error is mostly that of NH₃ and two alkanes, which it binds too weakly or not at all. In rev-vdW-DF2, 7 differences between them of over 0.2 eV (0.61 on average) were 25% off, and 100% had the right sign. So rev-vdW-DF2 missed our pass mark (0.2 eV and 25%, with differences under 50% off and 85% right in sign). Trends between faces are barely tested. No measured case had a halogen, a precursor or a large ligand, or was on Mo or a compound.", "That check is of clean faces. Among spectators only two values were checked, water's binding among O on Ru and CO's barrier to burning among O on Rh (with 0.44 of a layer, against the measured 0.5), and the mean absolute error was 0.18 eV (20% of the mean size) in rev-vdW-DF2, 0.33 (37%) in r²SCAN+rVV10, 0.18 (21%) in optB88-vdW and 0.27 (30%) in RPBE. These are too few for a pass.", "A lower arrangement may exist. A fragment that is no step's reactant has seldom had such a start.", "Of 161 random states and tops on covered faces, a search twice as long from another seed found one lower by over 0.1 eV for 29 (18%), by 1.12 eV at most, and only a higher one for 25. It found one for 1 of the 2 that had none.", "In 14 random cases with no spin in the narrower cells, VASP's r²SCAN+rVV10 gave the saddles' heights over their two ends within 0.008 eV of this program's on average (1.0% of their mean size), and 0.04 eV at worst."], "search": "The learned potential PET-MAD relaxed 112 starts, and then 64 changes to the lowest. The starts brought the free molecule down onto the layer, so a lower form may lie behind a barrier. Another learned potential relaxed the lowest again, with more starts. DFT relaxed 5 of the proposed structures.", "reaction": "SiHCl3(g) → SiHCl3*", "its_energy_eV": {"covered": {"rev-vdW-DF2": -0.44, "r²SCAN+rVV10": -0.44, "optB88-vdW": -0.56, "RPBE": 0.25, "range": "0.81 eV, 192% of their mean size (0.12 eV without RPBE)", "signs": "differ, but only by RPBE's"}, "clean": {"r²SCAN+rVV10": -1.27, "optB88-vdW": -1.19, "RPBE": 0.01}}, "rise_from_the_clean_face_eV": {"r²SCAN+rVV10": 0.83, "optB88-vdW": 0.64, "RPBE": 0.24, "signs": "agree"}, "in_rev-vdW-DF2": {"bonded": "no bond to the slab", "bonded_on_the_clean_face": "Si to 1 Co; Cl to 1 Co (×2)", "bonds_to_the_slab_Å": "none, and the nearest contact is 2.91 Å", "own_bonds_Å": {"Cl1–Si2": 2.05, "Si2–H3": 1.48, "Si2–Cl4": 2.05, "Si2–Cl5": 2.05}, "bader_charge_e": -0.07, "bader_charges_e": {"Cl1": -0.74, "Si2": 2.79, "H3": -0.64, "Cl4": -0.74, "Cl5": -0.74}, "work_function_eV": {"the_layer_alone": 4.54, "with_it": 4.71}, "wavenumbers_cm-1": "14 18 20 37 38 54 162 166 236 459 561 563 729 756 2200", "structure_Å": "Cl1 0.00 0.00 5.51; Si2 0.34 1.81 4.61; H3 0.10 1.68 3.16; Cl4 -0.92 3.22 5.40; Cl5 2.28 2.36 4.94"}, "notes": ["SiHCl3* is bound differently on the clean face (Si to 1 Co; Cl to 1 Co (×2)), so the two faces' values are of unlike states."], "doubts": ["Some of these results are doubtful; see the notes after them."], "notes_on_the_results": {"doubts": ["SiHCl3* on the clean face has a pose 0.54 eV lower in rev-vdW-DF2 that counts as broken, though its Si–H distance is only 1.91 Å, so its energy depends on where a bond is taken to end.", "In rev-vdW-DF2 4 of 5 starts of SiHCl3* on the clean face didn't stay as they were. The lowest of those became SiCl3* + H*, 0.54 eV below the given state, which may be short-lived.", "On PET-MAD 16 of 112 starts of SiHCl3* on the clean face broke up, so it may split as it lands. Its state is only the lowest that stayed whole."]}, "run_times": ["a search for a fragment's layers with the learned potential PET-MAD (120 atoms): 4,148 s on 16 vCPUs (AMD EPYC).", "anneals by molecular dynamics, and relaxations with a learned potential, and not DFT (112 atoms): 157 s on one shared H100.", "relaxations with a learned potential, and not DFT, 2 runs (112 to 117 atoms): 2 to 20 s each on one shared H100.", "rev-vdW-DF2 relaxation of a slab in our DFT code, 9 runs (112 to 117 atoms): 84 to 556 s each on 16 vCPUs (AMD EPYC, Intel Xeon).", "rev-vdW-DF2 single point on a slab in our DFT code, with a search for lower electronic states, 4 runs (112 to 117 atoms): 28 to 774 s each on 16 vCPUs (AMD EPYC, Intel Xeon).", "a search for a fragment's poses with the learned potential PET-MAD (117 atoms): 806 s on 16 vCPUs (Intel Xeon).", "r²SCAN+rVV10 single point on a slab in our DFT code, with a search for lower electronic states, 2 runs (112 to 117 atoms): 271 to 300 s each on 16 vCPUs (Intel Xeon).", "optB88-vdW single point on a slab in our DFT code, with a search for lower electronic states, 2 runs (112 to 117 atoms): 52 to 70 s each on 16 vCPUs (AMD EPYC).", "RPBE single point on a slab in our DFT code, with a search for lower electronic states, 2 runs (112 to 117 atoms): 85 to 97 s each on 16 vCPUs (AMD EPYC, Intel Xeon).", "rev-vdW-DF2 force constants of an adsorbate by finite differences in our DFT code (117 atoms): 469 s on 16 vCPUs (AMD EPYC)."]}